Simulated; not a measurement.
{"formula": "KPbCuCl6", "space_group": "C2", "property": "band gap", "method": {"name": "HSE06, without phonons or spin–orbit coupling, but for the values that name the coupling", "program": "dft", "known_error": "In our tests on 44 magnetic insulators of 3d metals, HSE06 missed the measured gap, mostly an edge of absorption, by 0.7 eV on average, and was usually too wide."}, "notes": ["Whether the gap is direct is judged in the zone of the magnetic cell, which is twice as large as the crystal's primitive cell and folds its bands.", "That is with the moments along c, and is only an estimate, since a magnet's band edges may be other states in the two methods.", "The remaining notes are on the crystal's structure and ground state.", "r²SCAN binds monovalent Cu in halides too weakly against divalent Cu and the metal, by 0.3 to 0.5 eV for each Cu atom in our tests against measurement. So it makes the real CuCl, CuBr and CuI unstable, and halides with less Cu too stable.", "r²SCAN+rVV10 can choose the wrong magnetic order, or give one to a crystal that really has none."], "structure": {"cell": {"a": 7.081, "b": 10.943, "c": 6.639, "beta": 96.18}, "sites": [["K", "2a", 0, 0, 0], ["Pb", "2b", 0, 0.3398, 0.5], ["Cu", "2b", 0, 0.6897, 0.5], ["Cl", "4c", 0.1271, 0.5434, 0.7207], ["Cl", "4c", 0.1715, 0.8356, 0.6891], ["Cl", "4c", 0.2, 0.2022, 0.7656]], "relaxed_in": "r²SCAN+rVV10", "starting_structure": "a calculated one from the Alexandria database"}, "values": {"band_gap_eV": 0.87, "gap_type": "indirect", "least_direct_gap_eV": 1.01, "band_gap_with_spin_orbit_eV": 0.87, "sizes_of_the_largest_moments_within_atomic_spheres_μB": {"Cu": 0.67, "Pb": 0.18, "Cl": 0.17}}, "ground_state": {"method": "r²SCAN+rVV10", "program": "dft", "energy_above_hull_meV_per_atom": 94, "band_gap_eV": 0.35, "band_gap_with_spin_orbit_eV": 0.35, "magnetic_order": "antiferromagnetic"}, "notes_on_the_results": {"notes": ["Spin–orbit coupling doesn't change the gap in r²SCAN+rVV10 on this structure, and so is taken not to change HSE06's.", "The coupling changes the ground state's gap by at most a third, and on average narrows its direct gaps by under a third of the least one, so the bands are taken not to be inverted by it."]}, "run_times": {"this_property": ["HSE06 single point with band energies (18 atoms, 18 k-points, bands at 4 k-points, spin-polarised): 70 s on 16 vCPUs (Intel Xeon).", "HSE06 single point with band energies (18 atoms, 18 k-points, bands at 4 k-points, spin-polarised): 64 s on 32 vCPUs (Intel Xeon).", "PBEsol+U single point, 2 runs (18 atoms, 9 k-points, spin-polarised): 13 to 17 s each on 4 vCPUs (Intel Xeon).", "PBEsol+U search for the lowest filling of the orbitals (18 atoms, 9 k-points, spin-polarised, light settings): 19 s on 4 vCPUs (Intel Xeon).", "Together these used 56 vCPU-minutes."]}}